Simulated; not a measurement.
{"formula": "Ca2Zn", "space_group": "I4/mcm", "property": "optical response and colour of a metal", "method": {"name": "r²SCAN", "program": "dft", "known_error": "In our tests on 21 metals, its reflectance near 633 nm missed the measured one by 4 percentage points in the median, but by 19 to 28 in copper, TiN and AuAl₂, and in an earlier test by 38 in VN."}, "notes": ["The spectrum is that of independent particles, without local fields or spin–orbit coupling. The free electrons' damping isn't calculated, but taken as 0.1 eV. The transitions between bands are smeared by 0.1 eV, and their lifetimes, which would smooth peaks and dips, are left out.", "A reflectance is a flat surface's at normal incidence, and the colour is that of its mirror reflection in daylight. They and ε are means over polarisations. The film is free-standing and has that mean ε, and the sunlight is AM1.5G. The sphere is far smaller than the wavelength, and a value for a range is a mean over photon energy.", "The lowest plasmon is taken as the first energy at which ε₁ rises through zero with an ε₂ under 2, or under 5 if that zero is sharp. The strongest peak of energy loss can lie far higher."], "values": {"unscreened_plasma_energy_of_free_electrons_eV": 4.51, "least_unscreened_plasma_energy_over_polarisations_eV": 4.33, "polarisation_of_plasmon_and_onset": "along c", "lowest_plasmon_eV": 3.61, "interband_onset_eV": null, "width_of_clear_window_above_plasmon_eV": 0.0, "reflectance_percent": {"450 nm": 70, "550 nm": 83, "633 nm": 84, "650 nm": 83}, "permittivity_at_633_nm": {"ε1": -12, "ε2": 4.4}, "interband_ε2": {"0.5 eV": 58, "0.75 eV": 24, "1 eV": 31, "1.25 eV": 15, "1.5 eV": 10, "2 eV": 3.7, "3 eV": 1.5, "5 eV": 3.5}, "plasmonic_quality_−ε1/ε2_at_633_nm": 2.8, "colour_CIELAB": {"L*": 93, "a*": -2, "b*": 10, "C*": 10}, "sunlight_absorbed_by_an_opaque_piece_percent": 22, "daylight_through_a_10_nm_film_percent": 62, "width_of_hyperbolic_range_eV": 0.0, "absorption_of_a_small_sphere_in_water_um2_per_um3": {"400 to 700 nm": 72, "700 to 1350 nm": 3.8}, "mean_interband_ε2_from_800_to_2500_nm": 24}, "structure": {"cell": {"a": 7.481, "c": 6.65}, "sites": [["Ca", "8h", 0.1762, 0.6762, 0], ["Zn", "4a", 0, 0, 0.25]], "relaxed_in": "r²SCAN", "starting_structure": "a calculated one from the Alexandria database"}, "ground_state": {"method": "r²SCAN", "program": "dft", "energy_above_hull_meV_per_atom": 14, "magnetic_order": "none"}, "notes_on_the_results": {"notes": ["The free electrons' plasma energy is 4.51 eV (4.3 across c and 4.9 along c). The plasmon is given for light polarised along c, where the crystal conducts best. With the transitions between bands, the lowest plasmon lies at 3.61 eV, where that polarisation's ε₁ rises through zero and ε₂, with the free electrons' part, is 1.8. By axis, the lowest plasmons are: none under 8 eV (a zero at 4.18 eV is too damped) across c and 3.61 eV along c.", "Up to 8 eV, the mean ε₂ of the transitions between bands has local peaks of 2.7 at 3.5 eV and 3.6 at 5.7 eV. For light polarised along c, the ε₂ of the transitions between bands is already over 1 at 0.3 eV, the lowest energy that is looked at, so no onset is given. But it falls under 1 higher up. Counting only energies below 5 eV, it stays there longest from 3.09 eV, and that stretch ends at 3.32 eV. It is over 1 at the plasmon, so no clear window, in which it would stay under 1, opens there.", "At 633 nm, depending on the polarisation, it reflects 82% across c and 88% along c, a contrast of 6 points.", "Between 0.5 and 5 eV, a small sphere of it in water absorbs with its most prominent peak at 2.85 eV, where its cross-section for each volume is 180 μm² per μm³ and ε is −3.4 + 1.3i for the polarisation that absorbs most. The sphere's plasmon needs ε₁ near −3.5 and a small ε₂.", "From 3.61 eV to 4.18 eV, ε₁ is negative for one polarisation and positive for another, and that is the widest of several such stretches. But to count as hyperbolic it has to be larger in size than ε₂ in both, and no such range is 0.05 eV wide. Within that stretch it comes nearest at 3.94 eV, where ε is −0.92 + 2.0i across c and 1.1 + 2.4i along c.", "The remaining notes are on the crystal's structure and ground state.", "The crystal lies 14 meV per atom above another structure of this formula, one built by analogy with a form of Ba₂Zn, in space group I4/mmm."]}, "run_times": {"this_property": ["r²SCAN single point with independent-particle optics (6 atoms, 7×7×7 k-mesh, 105 bands, k·p interpolation between the k-points): 41 s on 4 vCPUs (AMD EPYC)."]}}